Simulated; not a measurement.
{"formula": "RbNa(SH)2", "space_group": "I4/m", "property": "spin–orbit splittings at the band edges", "method": {"name": "r²SCAN with spin–orbit coupling", "program": "dft", "known_error": "In our tests on 11 semiconductors with no atom heavier than tellurium, r²SCAN's split-off energies were typically 5% under the measured ones (in Carrier and Wei, arXiv:cond-mat/0403409), while its gaps are usually too narrow, and its spin splittings have had only one test against measurement (Sakano et al., arXiv:1205.3005)."}, "notes": ["The bands, and so the gap, were made self-consistent with spin–orbit coupling, with no atom moved.", "The crystal has an inversion, which with time reversal keeps every level twofold, so no band's spins are split.", "Coordinates of k are in the reciprocal axes of the conventional cell.", "The remaining notes are on the crystal's structure and ground state.", "The gap in r²SCAN is typically 20 to 30% too narrow, by our tests."], "values": {"r²SCAN_gap_without_the_coupling_eV": 3.93, "r²SCAN_gap_with_the_coupling_eV": 3.93, "valence_top_at": "zone-boundary point k = (0, 0, 1)", "conduction_bottom_at": "Γ", "valence_spin_splitting_meV": 0, "valence_spin_splitting_coefficient_α_eV_Å": 0, "conduction_spin_splitting_meV": 0, "conduction_spin_splitting_coefficient_α_eV_Å": 0}, "structure": {"cell": {"a": 7.846, "c": 8.244}, "sites": [["Rb", "4e", 0, 0, 0.2345], ["Na", "4d", 0, 0.5, 0.25], ["H", "8h", 0.2679, 0.3269, 0], ["S", "8h", 0.1684, 0.665, 0]], "relaxed_in": "r²SCAN", "starting_structure": "a calculated one, made by putting other elements into a structure from the Materials Project or the Crystallography Open Database and relaxing it with the learned potential PET-OMat"}, "ground_state": {"method": "r²SCAN", "program": "dft", "energy_above_hull_meV_per_atom": 11, "magnetic_order": "none"}, "notes_on_the_results": {"notes": ["Without the coupling, neither edge is a threefold level that lies clear of the other bands, so no split-off energy is given."]}, "run_times": {"this_property": ["r²SCAN+SOC single point with band energies (12 atoms, 32 k-points, with a search for the band edges over many further k-points): 11 s on 16 vCPUs (Intel Xeon)."]}}